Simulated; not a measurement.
{"formula": "Ag2GaAlS4", "space_group": "I-4", "property": "Raman spectrum", "method": {"name": "harmonic modes at Γ, from force constants, Born charges and Raman tensors by perturbation theory in r²SCAN, with Placzek's formula for a powder's areas at 532 nm and 300 K, off resonance", "program": "The DFT code, with our own scripts for the modes, their symmetries and their areas", "known_error": "In our tests on 40 insulators, half of 110 measured Raman lines were met within 1.4%, and nine in ten within 7%; the line of largest area was the one that is measured strongest in 8 of 10 crystals (whose spectra we took from memory), and no efficiency was set against a measured one."}, "notes": ["Strongest means of largest area. Widths aren't calculated, and a narrow line may stand taller.", "Stability away from Γ wasn't calculated.", "The remaining notes are on the crystal's structure and ground state.", "r²SCAN puts Cu's and Ag's filled d levels too high, so such a compound's gap is typically 0.6 to 1.1 eV too narrow, and can close."], "caution": "Some of these results are doubtful; see the notes after them.", "values": {"lines_allowed_by_symmetry": 15, "strongest_line_cm-1": 291, "strongest_line_percent_of_area": 52, "strongest_line_efficiency_1e-9_per_cm_per_sr": 1200, "total_efficiency_1e-9_per_cm_per_sr": 2300, "lines": [{"frequency_cm-1": 36, "symmetry": "E", "area_percent_of_strongest": null, "kinetic_energy_and_motion": "Ag 83%"}, {"frequency_cm-1": 69, "symmetry": "B", "area_percent_of_strongest": 17, "kinetic_energy_and_motion": "Ag 48%, Ga 24%, S 17%"}, {"frequency_cm-1": 104, "symmetry": "E", "area_percent_of_strongest": 10, "kinetic_energy_and_motion": "Ag 45%, Ga 29%, S 19%"}, {"frequency_cm-1": 184, "symmetry": "E", "area_percent_of_strongest": 21, "kinetic_energy_and_motion": "S 41%, Ga 28%, Al 20%"}, {"frequency_cm-1": 201, "symmetry": "B", "area_percent_of_strongest": 13, "kinetic_energy_and_motion": "S 63%, Ga 29%"}, {"frequency_cm-1": 218, "symmetry": "E", "area_percent_of_strongest": 15, "kinetic_energy_and_motion": "S 85%"}, {"frequency_cm-1": 238, "symmetry": "B", "area_percent_of_strongest": 5, "kinetic_energy_and_motion": "S 66%, Al 25%"}, {"frequency_cm-1": 291, "symmetry": "A", "area_percent_of_strongest": 100, "kinetic_energy_and_motion": "S 100%"}, {"frequency_cm-1": 369, "symmetry": "A", "area_percent_of_strongest": 6, "kinetic_energy_and_motion": "S 100%"}, {"frequency_cm-1": 433, "symmetry": "E", "area_percent_of_strongest": 1, "kinetic_energy_and_motion": "Al 57%, S 43%; stretches Al–S"}], "other_lines_cm-1": [55, 241, 339, 340, 426], "optical_modes_by_where_symmetry_allows_them": {"Raman": "3A", "Raman and infrared": "6B + 6E"}, "mean_electronic_permittivity": 5.72}, "structure": {"cell": {"a": 5.746, "c": 10.355}, "sites": [["Ag", "2a", 0, 0, 0], ["Ag", "2c", 0, 0.5, 0.25], ["Ga", "2b", 0, 0, 0.5], ["Al", "2d", 0, 0.5, 0.75], ["S", "8g", 0.2077, 0.2514, 0.6262]], "relaxed_in": "r²SCAN", "starting_structure": "a calculated one from the Open Quantum Materials Database"}, "ground_state": {"method": "r²SCAN", "program": "dft", "energy_above_hull_meV_per_atom": 1, "magnetic_order": "none"}, "notes_on_the_results": {"notes": ["Of the 15 lines, 10 are described in full. What is described has about 97% of the area, and takes in the 8 strongest above 50 cm⁻¹.", "Its lines under 50 cm⁻¹ aren't counted among the strongest, in the shares or in the efficiencies. They lie close to the laser's own line, and their areas go nearly as the inverse square of an unsure frequency. As calculated, and in percent of the strongest line above 50 cm⁻¹, the area is under 1 at 36 cm⁻¹.", "With a least direct gap of only 2.05 eV in r²SCAN, the Raman strengths are rough, and in our test a gap of 1.2 eV gave ZnO the wrong strongest line. They grow fast as a gap narrows, so any error in the gap shows in them, and a laser of 2.33 eV that is near the real gap, or above it, gives other strengths, by resonance.", "Polar modes are given at their transverse frequencies, with only the Raman area that is scattered near those. Their longitudinal and oblique waves scatter at other frequencies, up to 464 cm⁻¹, and are left out of the lines, the total and the shares."]}, "run_times": {"this_property": ["r²SCAN DFPT Γ-point phonons, permittivity and Born charges with their ground state (8 atoms, 5×5×5 k-mesh, 6×6×6 k-mesh for the field's response in a reduced basis): 1.8 min on 16 vCPUs (AMD EPYC).", "r²SCAN DFPT Raman tensors and χ⁽²⁾ with their ground state (8 atoms, 4×4×4 k-mesh, 6×6×6 k-mesh for the field's response in a reduced basis): 4.6 min on 16 vCPUs (Intel Xeon).", "Together these used 1.7 vCPU-hours."]}}